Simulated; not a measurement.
{"formula": "Ba3S4I2", "space_group": "C2/c", "property": "point defect", "of": {"defect": "interstitial H"}, "method": {"name": "HSE06 supercell at one k-point, with the atoms held where r²SCAN+rVV10 left them after a search in PBEsol, and corrected for its size", "program": "VASP 6.6.1, with our DFT code for the band gap and the permittivities, and pydefect 0.10.1 for the correction"}, "notes": ["Charges from +1 to −1 were calculated, in a supercell of 54 atoms whose images lie 10.1 Å apart. There, at one mean-value k-point, away from Γ, VASP relaxed twelve defect structures with PBEsol, and then, with r²SCAN+rVV10, the best at each charge that the defect held. A relaxation stops, often at its first step in the second functional, once it is predicted to gain under 4 meV more in the first or 8 meV in the second, and that gain is counted. One that runs out of steps may have up to 50 meV left. The size correction (after Kumagai and Oba) uses a static permittivity of 8.4 to 9.7 by axis.", "VASP then ran HSE06 on three of the defect's structures and on the perfect cell, with the atoms held. Those are the states that were stable in r²SCAN or might become so, and the hybrid hasn't tested any other charge. The valence-band top is the perfect cell's highest level, moved by r²SCAN's step from its k-point to the true top, and the gap of 3.3 eV is HSE06's by our DFT code. These values leave out spin–orbit coupling, which hardly changes the ground state's gap.", "Only its likeliest places were calculated, so a lower one may have been missed. Only the nearest neighbours are listed, so longer bonds may be left out.", "The remaining notes are on the crystal's structure and ground state.", "The gap in r²SCAN+rVV10 is typically 20 to 30% too narrow, by our tests."], "caution": "Some of these results are doubtful; see the notes after them.", "values": {"host_band_gap_eV": 3.25, "stable_charges": [1, -1], "transition_levels": [{"charges": "+1/-1", "above_valence_band_eV": 1.23, "below_conduction_band_eV": 2.02}]}, "structure": {"cell": {"a": 14.568, "b": 10.126, "c": 8.216, "beta": 101.91}, "sites": [["Ba", "4e", 0, 0.1776, 0.25], ["Ba", "8f", 0.1725, 0.4114, 0.7408], ["S", "8f", 0.0335, 0.4078, 0.9959], ["S", "8f", 0.2014, 0.2901, 0.4001], ["I", "8f", 0.1328, 0.0983, 0.9239]], "relaxed_in": "r²SCAN+rVV10", "starting_structure": "a calculated one from the Open Quantum Materials Database"}, "ground_state": {"method": "r²SCAN+rVV10", "program": "our DFT code", "energy_above_hull_meV_per_atom": 0, "magnetic_order": "none"}, "notes_on_the_results": {"notes": ["As the Fermi level rises through the gap, the defect's charge goes from +1 to −1. (+1/−1) lies 1.23 eV above the valence-band top and 2.02 eV below the conduction-band bottom. It takes more than one electron at once (negative U), and there the charge 0 lies 0.27 eV higher.", "Counting from the valence-band top, the study from r²SCAN+rVV10's energies, in the same gap, has (+1/−1) at 1.18 eV.", "At a charge of +1, it has 1 S at 1.40 Å. At a charge of −1, it has 1 S at 1.37 Å.", "HSE06 often makes so wide a gap too narrow, by a few tenths of an eV or, in the widest, by over 2 eV, so levels may lie further from one edge or both than is given, and one just inside the true gap may be missed."], "on_the_method": {"known_error": "This sort of defect wasn't checked systematically, but donors' levels deeper than 0.1 eV were 0.3 eV from measured ones on average, and anion vacancies' 0.5 eV."}}, "run_times": {"this_property": ["Our DFT code, r²SCAN single point (18 atoms, 18 k-points): 14 s on 4 vCPUs (AMD EPYC).", "Our DFT code, r²SCAN single point (18 atoms, 72 k-points): 11 s on 16 vCPUs (AMD EPYC).", "Our DFT code, r²SCAN single point with band energies, 3 runs (18 atoms, 18 k-points): from 10 s (bands at 17 k-points) to 17 s (bands at 68 k-points) on 16 vCPUs (AMD EPYC), summing to 41 s.", "Our DFT code, HSE06 single point with band energies (18 atoms, 18 k-points, bands at 2 k-points): 2.5 min on 32 vCPUs (AMD EPYC).", "Our DFT code, r²SCAN single point with band energies (18 atoms, 36 k-points, bands at 4 k-points): 23 s on 4 vCPUs (AMD EPYC).", "Our DFT code, r²SCAN DFPT Γ-point phonons, permittivity and Born charges with their ground state (18 atoms, 30 k-points, further k-points of its own for the field's response): 71 s on 16 vCPUs (AMD EPYC).", "pydefect, finite-size charge corrections, 14 runs: 2 to 3 s each on 4 vCPUs (AMD EPYC), summing to 31 s.", "Its runs, timed or not, include those on the perfect crystal, and the semilocal search for the defect's structures."]}}